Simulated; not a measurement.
{"formula": "IrAs3", "space_group": "Im-3", "property": "lattice thermal conductivity", "of": {"temperature_K": 300}, "method": {"name": "the phonons' Boltzmann equation with three-phonon, four-phonon and isotope scattering, and wave-like tunnelling between branches, on forces from r²SCAN", "program": "The DFT code, phono3py 4.13 and FourPhonon 1.3, with our own scripts for the force constants and the isotopes' scattering", "known_error": "In our test of r²SCAN near 300 K on 44 crystals that are bonded in three dimensions, it lay typically 13% above single crystals' measured values and 50% above polycrystals', and one in ten was off by a factor of 2. Our tests used an earlier version of our scripts."}, "notes": ["The conductivity is a mean over directions, for the perfect lattice as it is at 0 K, whether or not that survives to this temperature.", "The force constants were fitted to the forces in 54 randomly displaced supercells, with Born charges found by perturbation theory with r²SCAN.", "The strongest bonds set the cubic forces' share, which says little of a loosely held atom.", "The carriers' medians are weighted by the heat that each mode carries, and that of the free path needn't be the product of the other two. These medians follow whichever modes still carry the heat, so more scattering can raise them.", "Branches are counted from the lowest at each wavevector.", "The phonons' mesh has 343 wavevectors, and a listed mode's share of the heat is that of all its equivalent wavevectors together. The modes nearest Γ also stand for the longer waves that the mesh misses, so their shares, and those of the lowest frequencies, depend on the mesh.", "Tunnelling between branches is in the conductivity, and is left out of the shares of the heat and of the medians.", "The grains' walls are taken to scatter every phonon.", "Wavevectors q are in the reciprocal axes of the conventional cell.", "The values leave out spin–orbit coupling."], "caution": "The crystal's structure or ground state is in some doubt; see the notes after the results.", "structure": {"cell": {"a": 8.514}, "sites": [["Ir", "8c", 0.25, 0.25, 0.25], ["As", "24g", 0, 0.1451, 0.3479]], "relaxed_in": "r²SCAN", "starting_structure": "a measured one from the Crystallography Open Database"}, "values": {"conductivity_W_per_m_K": 25, "isotopically_pure_conductivity_W_per_m_K": 25, "conductivity_in_100_nm_grains_W_per_m_K": 8.7, "frequency_below_which_heat_is_carried_in_100_nm_grains_cm-1": {"50%": 82, "90%": 176}, "percent_of_heat_by_the_lowest_three_branches_in_100_nm_grains": 59, "lattice_thermal_diffusivity_mm2_per_s": 13, "isochoric_heat_capacity_MJ_per_m3_K": 1.98, "heat_carriers": {"median_free_path_nm": 190, "median_speed_km_per_s": 3.0, "median_lifetime_ps": 57, "percent_of_heat_capacity_that_carries_half_the_heat": 0.98}, "frequency_below_which_heat_is_carried_cm-1": {"50%": 55, "90%": 121}, "percent_of_heat_by_frequency_cm-1": {"0 to 40": 22, "40 to 60": 30, "60 to 80": 23, "80 to 100": 10, "100 to 120": 5, "120 to 140": 3, "140 to 160": 2, "160 to 180": 2, "over 180": 3}, "percent_of_heat_by_branch": {"1": 30, "2": 25, "3": 27, "4": 3, "5": 2, "6": 2, "7 to 48": 10}, "modes_that_carry_the_most_heat": [{"branch": 3, "at": "q = (1/7, 1/7, 0)", "equivalent_wavevectors": 12, "frequency_cm-1": 43, "speed_km_per_s": 5.2, "lifetime_ps": 150, "percent_of_heat": 13.6}, {"branch": 1, "at": "q = (1/7, 1/7, 0)", "equivalent_wavevectors": 12, "frequency_cm-1": 25, "speed_km_per_s": 3.1, "lifetime_ps": 330, "percent_of_heat": 10.9}, {"branch": 2, "at": "q = (1/7, 1/7, 0)", "equivalent_wavevectors": 12, "frequency_cm-1": 27, "speed_km_per_s": 3.3, "lifetime_ps": 140, "percent_of_heat": 5.5}, {"branch": 1, "at": "q = (2/7, 1/7, 1/7)", "equivalent_wavevectors": 24, "frequency_cm-1": 44, "speed_km_per_s": 3.0, "lifetime_ps": 100, "percent_of_heat": 4.7}, {"branch": 3, "at": "q = (2/7, 1/7, 1/7)", "equivalent_wavevectors": 24, "frequency_cm-1": 72, "speed_km_per_s": 4.7, "lifetime_ps": 41, "percent_of_heat": 4.5}, {"branch": 2, "at": "q = (2/7, 1/7, 1/7)", "equivalent_wavevectors": 24, "frequency_cm-1": 45, "speed_km_per_s": 3.1, "lifetime_ps": 85, "percent_of_heat": 4.1}, {"branch": 2, "at": "q = (2/7, 0, 0)", "equivalent_wavevectors": 6, "frequency_cm-1": 35, "speed_km_per_s": 3.0, "lifetime_ps": 220, "percent_of_heat": 2.8}, {"branch": 1, "at": "q = (2/7, 0, 0)", "equivalent_wavevectors": 6, "frequency_cm-1": 35, "speed_km_per_s": 3.0, "lifetime_ps": 190, "percent_of_heat": 2.5}], "heat_capacity_weighted_anharmonic_linewidth_percent_of_frequency": 0.21, "cubic_forces_at_classical_thermal_displacements_percent_of_harmonic": 11, "four_phonon_percent_of_heat_carrying_phonons_scattering": 2, "tunnelling_percent_of_conductivity": 1}, "measured": ["Measured: thermal conductivity 9 W/(m K) (skutterudite, 300 K)."], "ground_state": {"method": "r²SCAN", "program": "dft", "energy_above_hull_meV_per_atom": 0, "magnetic_order": "none"}, "notes_on_the_results": {"notes": ["The isotopes' scattering is by Tamura's formula, with each atom's density of modes from our own sum over 20,833 wavevectors, in place of phono3py's widths. The Boltzmann equation's time includes two further solutions that were made as checks.", "The conductivity may not be converged, since the mesh of phonons has only 343 wavevectors.", "The conductivity would be 2% higher without four-phonon scattering, and unchanged in the relaxation-time approximation.", "Our own correction for the longest sound waves, which phono3py's mesh samples poorly, gives 17% of the conductivity.", "By the fitted force constants, the lowest optical mode at Γ is 122 cm⁻¹, with 82% of its kinetic energy on Ir and 18% on As; and the lowest mode of the waves that double the cell, at N, is 77 cm⁻¹, moving the atoms mostly across the wavevector, with 52% of its kinetic energy on As and 48% on Ir.", "A separate calculation of its harmonic spectrum, by frozen waves, found no imaginary mode at its own wavevectors.", "The remaining notes are on the crystal's structure and ground state.", "In r²SCAN, a gap as narrow as this crystal's is often half the real one, or less."]}, "run_times": {"this_property": ["Drawing of randomly displaced supercells: 2 s on 4 vCPUs (AMD EPYC).", "r²SCAN single point, 58 runs: from 31 s (48 atoms, 16 k-points) to 2.6 min (80 atoms, 16 k-points) on 16 vCPUs (AMD EPYC), summing to 73 min.", "r²SCAN DFPT permittivity and Born charges with their ground state (16 atoms, 5×5×5 k-mesh, 9×9×9 k-mesh for the density and further k-points of its own for the field's response): 80 s on 16 vCPUs (AMD EPYC).", "phono3py and FourPhonon, phonon Boltzmann transport with three-phonon scattering and randomly sampled four-phonon processes, after a fit of force constants to given forces (16 atoms, 343 three-phonon q-points): 1.7 min on 16 vCPUs (AMD EPYC).", "Together these used 20 vCPU-hours."]}}